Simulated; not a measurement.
{"formula": "LaRu2Al2B", "space_group": "P4/mmm", "property": "orbital make-up of the electronic states", "method": {"name": "r²SCAN, with Löwdin's projections of the states", "program": "our DFT code", "known_error": "In our tests on 61 crystals, our DFT code and VASP agreed within 0.05 eV on a centre and 1 point on a share nine times in ten, but another choice of orbitals often changes a share by 10 to 60% of itself, and typically moves a centre by 0.1 eV, or by 0.3 for an early metal's d and 0.7 for a metal's p."}, "notes": ["Our DFT code projects the states on free atoms' orbitals, made orthogonal by Löwdin's method, and our own script averages over energy, so counts and shares are approximate.", "A shell's centre is the mean energy of the middle 80% of its filled states, over all its element's atoms, and its marks are the means around their 10% and 90% points. Its count includes its share of the bonds, so a formally empty shell has one too.", "Energies are from the Fermi level, and states are counted down to −12 eV, or −17 for La 5d, Al 3p and B 2p. A shell may have gaps between its marks, so its centre is a mean and needn't be a level. Weight in a distant band can pull a mark far out, and the centre too.", "Densities of states are of both spins, and are converged to about 5%, except beside narrow peaks and in dips. Those at the Fermi level are averaged over about 0.1 eV, so beside a steep edge they take in its tail.", "The rest of the states lies in shells that aren't named, such as most elements' outer s, or in no orbital, as between the atoms. Most metals' empty p shells aren't projected on, so their neighbours' counts and shares take in part of that weight.", "The d shell of La is wide enough to take in part of the neighbours' states, so its weight in the filled states and at the Fermi level can be too high.", "The f shell of La is empty in the free atom, so its count is mixed in from other states, and its weight in the filled states and at the Fermi level depends much on the projection."], "structure": {"cell": {"a": 4.213, "c": 5.68}, "sites": [["La", "1a", 0, 0, 0], ["Ru", "2e", 0, 0.5, 0.5], ["Al", "2h", 0.5, 0.5, 0.2498], ["B", "1b", 0, 0, 0.5]], "relaxed_in": "r²SCAN", "starting_structure": "a measured one from the Crystallography Open Database"}, "values": {"filled_shells": {"La 5d": {"electrons_per_atom": 2.2, "centre_eV": -2.54, "lower_mark_eV": -6.3, "upper_mark_eV": -0.4}, "La 4f": {"electrons_per_atom": 0.2, "centre_eV": -1.66, "lower_mark_eV": -4.7, "upper_mark_eV": -0.2}, "Ru 4d": {"electrons_per_atom": 7.4, "centre_eV": -2.73, "lower_mark_eV": -5.3, "upper_mark_eV": -0.9}, "Al 3p": {"electrons_per_atom": 2.0, "centre_eV": -2.9, "lower_mark_eV": -7.3, "upper_mark_eV": -0.7}, "B 2p": {"electrons_per_atom": 2.3, "centre_eV": -3.71, "lower_mark_eV": -6.2, "upper_mark_eV": -1.6}}, "states_at_the_fermi_level_per_eV_per_atom": 0.32, "mean_states_per_eV_per_atom_in_ranges_from_the_fermi_level": {"−1.5 to 0 eV": 0.59, "−0.3 to 0 eV": 0.41, "0 to 0.3 eV": 0.28, "0 to 1.5 eV": 0.42}, "shares_at_the_fermi_level_percent": {"Ru 4d": 36, "La 5d": 29, "Al 3p": 21, "La 4f": 3, "B 2p": 3, "the rest": 9}, "states_at_the_fermi_level_per_eV_per_atom_of_its_element": {"La 5d": 0.55, "La 4f": 0.06, "Ru 4d": 0.34, "Al 3p": 0.2, "B 2p": 0.056}}, "ground_state": {"method": "r²SCAN", "program": "our DFT code", "energy_above_hull_meV_per_atom": 0, "magnetic_order": "none"}, "notes_on_the_results": {"notes": ["Within 1.5 eV of the Fermi level the density of states, per eV and atom and averaged over about 0.1 eV, is highest (0.85) at the upper end of that range. Within 1.5 eV of the Fermi level it is lowest (0.25) at +0.85 eV."]}, "run_times": {"this_property": ["Our DFT code, r²SCAN single point with density of states (6 atoms, 486 k-points, 3,072-point k-mesh for the density of states): 30 s on 4 vCPUs (Intel Xeon)."]}}